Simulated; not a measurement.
{"property": "core-level binding energies and their shifts (XPS)", "surface": "amorphous SiO₂ with 4.1 OH per nm²", "species": "Sn(NMe2)4 (tetrakis(dimethylamido)tin), adsorbed whole. No atom of it is within bonding distance of the surface. It accepts 2 hydrogen bonds.", "structure_from": "r²SCAN+rVV10 in our DFT code relaxed it, after a search with a learned potential. It's the lowest structure found in which the adsorbate stays whole, but the search also met a lower product of a reaction. In that functional it lies at -1.61 eV from the clean slab and the free adsorbate.", "series": ["Core levels after adsorption of the compounds M(NMe2)4 on amorphous SiO₂ with 4.1 OH per nm², changing the central atom M", "Core levels after adsorption of Sn(NMe2)4 on hydroxylated amorphous oxides, changing the oxide", "Core levels after adsorption of Sn(NMe2)4 on hydroxylated SiO₂, changing its form and face", "Core levels after adsorption of Sn(NMe2)4 on the metals, nitrides and oxides that meet in selective deposition, changing the surface", "Core levels after adsorption of Sn(NMe2)4 on amorphous SiO₂, changing how the surface is ended"], "slab": "The slab was cut from a glass that the learned potential PET-MAD-S 1.6 quenched from the melt, and that r²SCAN+rVV10 relaxed to zero stress. Its lower part is held, and the cut bonds there are capped with H or OH. That potential chose which silanols to condense, and annealed the top, and r²SCAN+rVV10 then chose among several forms. Here its cell has 60 O, 29 Si, 36 H, Sn, 8 C and 4 N in all, on 1.45 nm², which makes 0.69 of the added species per nm². This is one patch of 1.5 nm² of one glass, whose sites differ from each other and from other patches'. It has strained small rings, and hollows about 5 Å deep. The clean face is metastable, as a rearranged form of a slab of 101 atoms lies about 1.6 eV lower in r²SCAN+rVV10.", "definition": "A binding energy is the energy that takes one electron out of that atom's core shell, with the other electrons relaxed and the nuclei held, as in the main line of an X-ray photoelectron spectrum (XPS). It counts from the clean face's vacuum level, with the substrate's own lines held where they are on the clean face, as spectra are aligned in practice. A measured spectrum counts from the sample's Fermi level, and so lies several eV lower, so it's the distances between the lines here, the substrate's included, that compare with one. A shift is this line less the other, so that a positive one is a higher binding energy. Its initial-state part is the change in the depth of the shell's Kohn–Sham level without a hole, and its final-state part is the rest, which is negative where the hole is better screened. Satellites, multiplets and vibrations are left out.", "method": "Plane-wave PAW DFT in VASP 6.6.1, in r²SCAN, HSE06 and PBEsol, all on that one structure, with a cutoff of 450 eV, real-space projectors, Gaussian smearing of 0.05 eV, the Γ point, and the Coulomb kernel cut off across the vacuum. The PAW files are O, Si_GW, H, Sn_d, C and N_GW. Each energy is the difference of two self-consistent total energies, with and without the hole (ΔSCF). The hole is spherical and has no spin, and the rest of the core is frozen. The runs have no spin. The electron leaves the slab. Our own classical correction turns the thin slab, with a hole in every cell, into a thick solid with one hole. It treats the hole as a charge in a layered dielectric (after Komsa and Pasquarello, Phys. Rev. Lett. 110, 095505, 2013), whose permittivity is the slab's own answer to a field in r²SCAN. With a hole the bands' fillings are held, with few or no empty bands, so VASP's warnings of too few bands and of their order are expected. The energy is minimised until a step gains under 3 meV, or for at most 16 steps (twice, if those still gain over 30), in PBEsol from the ground state's orbitals, and then in each other functional from the last one's. That aims at the state which grows out of the ground state, though where the hole pulls an empty level down, electrons can drift into it. Charges are Bader's, from critic2, and count the hole's own. They're only a rough guide to a shift, since a hole makes its atom's basin swell, and the border between two atoms of one element moves easily. So a species' gain of Bader electrons overstates what the hole draws from the slab, most of all where its atom is bonded to the surface. A bond here is a distance within about 0.4 Å of the sum of two covalent radii.", "scale": "The calculation gives only differences, so each functional is made to match one measured line of each element, which no shift depends on: Sn 3d5/2 at 484.9 eV from the Fermi level in white tin (as given by the X-Ray Data Booklet), with HSE06 made to match r²SCAN on SnMe4 gas instead; N 1s at 405.52 eV in NH3 gas (as given by Jana and Herbert, 2023); C 1s at 290.84 eV in CH4 gas (as given by Wang and Chong, 2025); O 1s at 539.9 eV in H2O gas (as given by Ozaki et al., 2016); Si 2p3/2 at 107.1 eV in SiH4 gas (our estimate from the 107.3 eV that Ozaki et al., 2016 give for Si 2p, which we take for the doublet's centre). ", "known_errors": "Our lab check was on OH, water and small molecules on oxides, half of them on TiO₂. r²SCAN missed 14 measured shifts between two lines of one element in one sample by 0.30 eV on average, or 11% of their mean size (HSE06 by 0.31 eV and PBEsol by 0.29 eV), and by 1.1 at most, and had the right sign in 14 of the 14 of 0.2 eV or more. It missed 4 distances between lines of unlike elements by 0.34 eV on average, or 0.16% (HSE06 by 0.26 eV and PBEsol by 0.53 eV), and by 0.5 at most. That met our own marks. It had no case like this one, with such a species on this sort of substrate, so these values' errors may be larger. The scale of Sn is set in a metallic crystal, and carries over to other materials less well. On such scales r²SCAN's binding energies of gases were off from measurements by -0.1 to +0.1 eV for Sn, -1.2 to -0.3 eV for Ti, -1.1 to -0.3 eV for Cr, +0.3 to +0.4 eV for Fe and +0.2 to +0.9 eV for Co (at most 0.3%), and no other element was tested. A distance between such a line and another element's has that error too, and shifts between like compounds should be surer. On the molecules by which we chose the PAW files, r²SCAN's shifts differed on average from those of all-electron PySCF, whose whole core relaxes, by 0.03 eV for Sn (1%; 5 molecules; 0.17 eV in the final-state part alone), 0.04 eV for N (1%; 8 molecules; 0.02 eV in the final-state part alone), 0.05 eV for C (1%; 10 molecules; 0.03 eV in the final-state part alone), 0.03 eV for O (2%; 8 molecules; 0.05 eV in the final-state part alone) and 0.18 eV for Si (7%; 6 molecules; 0.11 eV in the final-state part alone). In tests on a few insulators and semiconductors, a line moved by 0.03 eV on average and 0.16 at most with the holes twice as far apart, at the same coverage (21 holes, in PBEsol); by 0.03 eV on average and 0.10 at most with a thicker slab (9 holes, in PBEsol); by 0.01 eV on average and 0.08 at most with a finer k-mesh (15 holes, in PBEsol); by 0.03 eV on average and 0.13 at most with a cutoff of 600 eV and exact projectors (9 holes, in r²SCAN). Between our thin slabs of one compound, the distance of the substrate's own lines from each other varies by up to about 0.4 eV (0.7 in SrTiO₃). No shift of a surface species from a free molecule was checked against measurements, and such a one also has the error of the face's vacuum level. The lines are for this coverage, and include the field of the species in the other cells. In three PBEsol tests outside metals, a quarter of the coverage moved a line by 0.14 to 0.37 eV, or 14 to 27% of the species' change to the vacuum level. A line also depends on its structure: bonds 0.02 Å shorter moved one molecule's Hf 4f by 0.22 eV.", "substrate": {"about": "Its own lines are of a hole on one atom near the clean slab's middle, which is only 5 Å under its outermost atoms, moved by their initial-state shifts to the mean of that element's atoms there.", "binding_energy_eV": {"Si 2p3/2": {"r²SCAN": 108.86, "HSE06": 108.91, "PBEsol": 108.59}, "O 1s": {"r²SCAN": 538.2, "HSE06": 538.17, "PBEsol": 538.16}}, "standard_deviation_of_those_atoms'_levels_in_r²SCAN_eV": {"Si": 0.18, "O": 0.16}, "electronic_permittivity_in_the_slab's_middle_in_r²SCAN": 2.3, "change_of_the_vacuum_level_from_the_clean_face's_in_r²SCAN_eV": -0.87}, "lines": [{"line": "Sn 3d5/2", "atom": "Sn1", "which_is": "Sn in Sn(NMe2)4 (which has no bond to the surface), bonded to 4 N", "atoms_like_it_with_itself": 1, "bond_lengths_ang": {"N": [2.01, 2.02, 2.06, 2.1]}, "height_over_the_clean_face's_outermost_heavy_atom_ang": 2.0, "binding_energy_eV": {"r²SCAN": 492.4, "HSE06": 492.51, "PBEsol": 492.2}, "shifts": [{"from": "free Sn(NMe2)4's Sn bonded to 4 N", "eV": {"r²SCAN": 0.92, "HSE06": 0.93, "PBEsol": 0.87}, "initial-state_part_in_r²SCAN_eV": 1.5, "final-state_part_in_r²SCAN_eV": -0.58}], "in_r²SCAN": {"bader_charge_without_and_with_the_hole_e": [2.08, 2.27], "species'_gain_of_bader_electrons_with_the_hole": 0.08, "correction_for_the_hole's_images_already_included_eV": 2.57}}, {"line": "N 1s", "atom": "N2", "which_is": "N in Sn(NMe2)4 (which has no bond to the surface), bonded to 2 C and Sn", "atoms_like_it_with_itself": 3, "bond_lengths_ang": {"C": [1.45, 1.45], "Sn": [2.01]}, "height_over_the_clean_face's_outermost_heavy_atom_ang": 3.4, "binding_energy_eV": {"r²SCAN": 404.08, "HSE06": 404.14, "PBEsol": 404.21}, "shifts": [{"from": "free Sn(NMe2)4's N bonded to 2 C and Sn", "eV": {"r²SCAN": 0.7, "HSE06": 0.7, "PBEsol": 0.66}, "initial-state_part_in_r²SCAN_eV": 1.23, "final-state_part_in_r²SCAN_eV": -0.53}], "in_r²SCAN": {"bader_charge_without_and_with_the_hole_e": [-1.29, -1.18], "species'_gain_of_bader_electrons_with_the_hole": 0.07, "range_of_the_like_atoms'_initial-state_shifts_from_this_one_eV": [-0.08, 0.37], "correction_for_the_hole's_images_already_included_eV": 2.65}}, {"line": "N 1s", "atom": "N3", "which_is": "N in Sn(NMe2)4 (which has no bond to the surface), bonded to 2 C and Sn", "atoms_like_it_with_itself": 1, "bond_lengths_ang": {"C": [1.47, 1.47], "Sn": [2.1]}, "hydrogen_bonds": ["accepted from O, 1.43 Å from the H"], "height_over_the_clean_face's_outermost_heavy_atom_ang": 1.5, "binding_energy_eV": {"r²SCAN": 404.73, "HSE06": 404.85, "PBEsol": 404.84}, "shifts": [{"from": "free Sn(NMe2)4's N bonded to 2 C and Sn", "eV": {"r²SCAN": 1.35, "HSE06": 1.41, "PBEsol": 1.29}, "initial-state_part_in_r²SCAN_eV": 2.01, "final-state_part_in_r²SCAN_eV": -0.66}], "in_r²SCAN": {"bader_charge_without_and_with_the_hole_e": [-1.24, -1.18], "species'_gain_of_bader_electrons_with_the_hole": 0.13, "correction_for_the_hole's_images_already_included_eV": 2.55}}, {"line": "C 1s", "atom": "C4", "which_is": "C in Sn(NMe2)4 (which has no bond to the surface), bonded to 3 H and N", "atoms_like_it_with_itself": 8, "bond_lengths_ang": {"H": [1.09, 1.1, 1.1], "N": [1.45]}, "height_over_the_clean_face's_outermost_heavy_atom_ang": 3.0, "binding_energy_eV": {"r²SCAN": 291.55, "HSE06": 291.57, "PBEsol": 291.49}, "shifts": [{"from": "free Sn(NMe2)4's C bonded to 3 H and N", "eV": {"r²SCAN": 0.58, "HSE06": 0.59, "PBEsol": 0.55}, "initial-state_part_in_r²SCAN_eV": 1.04, "final-state_part_in_r²SCAN_eV": -0.46}], "in_r²SCAN": {"bader_charge_without_and_with_the_hole_e": [0.33, -0.72], "species'_gain_of_bader_electrons_with_the_hole": 0.06, "range_of_the_like_atoms'_initial-state_shifts_from_this_one_eV": [-0.32, 0.35], "correction_for_the_hole's_images_already_included_eV": 2.65}}], "agreement_of_the_functionals": {"shifts_whose_sign_they_agree_on": 4, "shifts_whose_sign_they_disagree_on": 0, "their_mean_span": "0.06 eV, or 7% of the shifts' mean size"}, "structure": {"about": "In Å, with z along the outward normal. The atoms with lines are numbered, and the rest of the species and the slab's nearest atoms follow.", "cell_ang": [[12.048, 0.0, 0.0], [-0.184, 12.041, 0.0], [0.0, 0.0, 26.0]], "atoms": ["Sn1 0.00 0.00 0.00", "N2 1.43 -0.45 1.34", "N3 -0.07 2.02 -0.57", "C4 2.83 -0.44 0.95", "C 1.22 2.50 -1.07", "C -0.53 2.88 0.54", "H 2.01 2.45 -0.31", "H 1.12 3.55 -1.39", "H 1.54 1.92 -1.94", "H -1.47 2.50 0.95", "H -0.69 3.89 0.17", "H 0.21 2.92 1.35", "C -1.94 -1.74 1.37", "N -1.78 -0.37 0.88", "C -2.98 0.08 0.18", "H -1.03 -2.08 1.86", "H -2.21 -2.45 0.58", "H -2.75 -1.75 2.12", "H -3.82 0.11 0.89", "H -2.84 1.09 -0.21", "H -3.27 -0.57 -0.65", "C 1.22 -0.19 2.75", "H 3.37 -1.25 1.45", "H 2.94 -0.57 -0.12", "H 3.33 0.50 1.23", "H 1.68 -0.99 3.35", "H 0.16 -0.16 2.99", "H 1.67 0.76 3.08", "C 1.21 -2.28 -1.59", "N 0.35 -1.09 -1.70", "C 0.57 -0.39 -2.96", "H 1.14 -2.72 -0.59", "H 2.26 -2.06 -1.81", "H 0.87 -3.03 -2.31", "H -0.08 0.49 -3.03", "H 0.29 -1.05 -3.79", "H 1.61 -0.09 -3.12", "H -1.05 2.18 -1.60", "H -1.09 -1.75 -2.07", "O -11.04 -1.10 -6.03", "H -3.60 1.91 -2.37", "O -1.82 2.32 -2.37", "O -1.97 -2.20 -2.29", "O -12.68 -7.28 -2.79", "O -2.29 -1.22 -4.78", "O -10.55 -5.56 -3.33", "O -5.71 -0.24 -2.05", "O -11.32 1.55 -5.56", "O -10.07 -3.44 -4.94", "H -5.37 0.67 -2.17", "Si -11.00 -2.74 -6.08", "Si -11.72 0.29 -6.55", "O -4.53 2.04 -2.62", "O -12.50 -3.26 -5.83", "O -8.27 -4.38 -3.27", "Si -9.46 -4.79 -4.26", "O -10.86 -7.89 -4.50", "Si -11.66 -6.60 -3.86", "Si -2.73 -2.34 -3.69", "O -6.82 -2.28 -3.24", "O -4.31 -2.11 -3.44"]}, "run_times": ["the ground state of a slab in VASP, in PBEsol and then r²SCAN and then HSE06, with its answer to a field (138 atoms): 1,187 s on 16 vCPUs (AMD EPYC).", "a core hole of a slab in VASP, in PBEsol and then r²SCAN and then HSE06, 4 runs (138 atoms): 816 to 1,146 s each on 16 vCPUs (AMD EPYC)."]}